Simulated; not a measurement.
{"formula": "RuPSe", "space_group": "P2_1/c", "property": "point defect", "of": {"defect": "As on Se's site"}, "method": {"name": "HSE06 supercell at one k-point, with the atoms held where r²SCAN left them after a search in PBEsol, and corrected for its size", "program": "VASP 6.6.1, with our DFT code for the band gap and the permittivities, and pydefect 0.10.1 for the correction"}, "notes": ["Charges from +1 to −1 were calculated, in a supercell of 72 atoms whose images lie 11.2 Å apart. There, at one mean-value k-point, away from Γ, VASP relaxed nine defect structures with PBEsol, and then, with r²SCAN, the best at each charge that the defect held. A relaxation stops, often at its first step in the second functional, once it is predicted to gain under 4 meV more in the first or 8 meV in the second, and that gain is counted. One that runs out of steps may have up to 50 meV left. The size correction (after Kumagai and Oba) uses a static permittivity of 26 to 27 by axis.", "Only the nearest neighbours are listed, so longer bonds may be left out."], "caution": "Some of these results are doubtful; see the notes after them.", "values": {"host_band_gap_eV": 0.82, "stable_charges": null, "transition_levels": [{"charges": "+1/-1", "above_valence_band_eV": null, "below_conduction_band_eV": null}]}, "structure": {"cell": {"a": 5.937, "b": 5.948, "c": 6.016, "beta": 112.01}, "sites": [["Ru", "4e", 0.2355, 0.0098, 0.2102], ["P", "4e", 0.3553, 0.1282, 0.6203], ["Se", "4e", 0.1657, 0.6234, 0.308]], "relaxed_in": "r²SCAN", "starting_structure": "a calculated one from the Materials Project"}, "ground_state": {"method": "r²SCAN", "program": "our DFT code", "energy_above_hull_meV_per_atom": 157, "magnetic_order": "none"}, "notes_on_the_results": {"notes": ["VASP then ran HSE06 on three of the defect's structures and on the perfect cell, with the atoms held. Those are the states that were stable in r²SCAN or might become so, and the hybrid hasn't tested any other charge. The valence-band top is the perfect cell's highest level, moved by r²SCAN's step from its k-point to the true top, and the gap of 0.8 eV is HSE06's by our DFT code.", "The study in r²SCAN has these doubts. At a charge of +1, but for the move of the valence-band top to HSE06's, holes are bound hardly more deeply than in the perfect crystal, if at all, and may lie on the host. So that charge isn't counted. Whether a charge more positive than −1 is stable isn't known, since that turns on an energy that this method can't give. The hybrid ran only on its structures, so a level beside a charge of +1 isn't settled here either.", "As the Fermi level rises through the gap, the defect's charge seems to go from +1 to −1. (+1/−1) isn't settled, and came out 0.13 eV above the valence-band top and 0.69 eV below the conduction-band bottom. It takes more than one electron at once (negative U), and there the charge 0 lies 0.12 eV higher by a hydrogen-like estimate.", "Counting from the valence-band top, the study from r²SCAN's energies, in the same gap, has (+1/−1) at 0.24 eV. Not all of that study's levels are settled.", "At a charge of −1, it has 1 P at 2.34 Å and 3 Ru at 2.44 to 2.46 Å, where Se had 1 P at 2.40 Å and 3 Ru at 2.44 Å. At a charge of +1, it has 1 P at 2.35 Å and 3 Ru at 2.44 to 2.56 Å, where Se had 1 P at 2.40 Å and 3 Ru at 2.44 Å.", "The remaining notes are on the crystal's structure and ground state.", "The crystal lies 157 meV per atom above another structure of this formula, one from our own calculations in space group P2_1/c too but with its atoms arranged differently.", "In r²SCAN, a gap as narrow as this crystal's is often half the real one, or less."], "on_the_method": {"known_error": "Only two deep acceptors' levels were checked, which were 0.06 and 0.13 eV deeper than measured."}}, "run_times": {"this_property": ["Our DFT code, r²SCAN single point (12 atoms, 48 k-points): 6 s on 4 vCPUs (Intel Xeon 6975P-C).", "Our DFT code, HSE06 single point with band energies (12 atoms, 80 k-points, bands at 3 k-points): 2.1 min on 16 vCPUs (AMD EPYC).", "Our DFT code, HSE06 single point (12 atoms, 80 k-points): 64 s on 16 vCPUs (AMD EPYC).", "Our DFT code, r²SCAN single point with band energies (12 atoms, 96 k-points, bands at 4 k-points): 13 s on 4 vCPUs (AMD EPYC).", "Our DFT code, r²SCAN DFPT Γ-point phonons, permittivity and Born charges with their ground state (12 atoms, 120 k-points, further k-points of its own for the field's response): 1.9 min on 16 vCPUs (AMD EPYC).", "pydefect, finite-size charge corrections, 10 runs: 2 to 3 s each on 4 vCPUs, summing to 25 s.", "Its runs, timed or not, include those on the perfect crystal, and the semilocal search for the defect's structures."]}}